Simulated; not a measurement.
{"formula": "Pb3O(BO3)F", "space_group": "Pbcm", "property": "dielectric response", "method": {"name": "r²SCAN perturbation theory for the field, and r²SCAN+rVV10 finite displacements for the vibrations, at 0 K", "program": "dft", "known_error": "In our tests of r²SCAN on salts of Pb or Bi, without spin–orbit coupling, no electronic permittivity under 10 was compared with a measurement."}, "notes": ["The indices and the reflectance, at normal incidence, hold well below the gap and above the vibrations, and the polarisability is by Clausius and Mossotti's relation. A single permittivity is a mean over directions, and the single index and the reflectance follow from the mean electronic permittivity. The principal indices are listed lowest first, and the birefringence is their spread.", "Tensors have x along a and y in the plane of a and b, and a Born tensor is that of the atom at its site's listed position, with a row for each direction of the field. An element's sites are numbered in the structure's order.", "The listed frequencies are harmonic, at Γ and transverse, with each degenerate set given once. Stability away from Γ wasn't calculated.", "The remaining notes are on the crystal's structure and ground state.", "The gap in r²SCAN+rVV10 is typically 20 to 30% too narrow, by our tests.", "With spin–orbit coupling a gap in r²SCAN+rVV10 is usually too narrow, so it needn't be nearer the real one than the gap without."], "caution": "Some of these results are doubtful; see the notes after them.", "structure": {"cell": {"a": 7.541, "b": 6.449, "c": 11.978}, "sites": [["Pb", "4d", 0.1105, 0.0579, 0.25], ["Pb", "8e", 0.3349, 0.5326, 0.1052], ["B", "4c", 0.0237, 0.25, 0], ["O", "4c", 0.2066, 0.25, 0], ["O", "4d", 0.1907, 0.418, 0.25], ["O", "8e", 0.0671, 0.7047, 0.097], ["F", "4d", 0.4324, 0.7978, 0.25]], "relaxed_in": "r²SCAN+rVV10", "starting_structure": "a calculated one from the Materials Project"}, "values": {"static_permittivity": null, "electronic_permittivity": 4.56, "ionic_permittivity": null, "refractive_index": 2.14, "principal_refractive_indices": [2.08, 2.141, 2.184], "birefringence": 0.104, "reflectance_below_the_gap": 0.131, "electronic_polarisability_Å3_per_formula_unit": 18.9, "static_permittivity_tensor": null, "electronic_permittivity_tensor": [[4.58, 0, 0], [0, 4.33, 0], [0, 0, 4.77]], "born_charges_e": [{"site": "Pb1", "mean": 3.08, "tensor": [[2.85, 0.36, 0], [0.31, 3.63, 0], [0, 0, 2.76]]}, {"site": "Pb2", "mean": 2.99, "tensor": [[3.05, 0.16, 0.02], [0.15, 2.68, 0.32], [-0.25, 0.26, 3.25]]}, {"site": "B", "mean": 2.19, "tensor": [[2.73, 0, 0], [0, 0.6, -1.12], [0, -0.79, 3.24]]}, {"site": "O1", "mean": -2.31, "tensor": [[-2.79, 0, 0], [0, -2.2, -0.59], [0, -0.77, -1.92]]}, {"site": "O2", "mean": -2.66, "tensor": [[-2.51, -0.84, 0], [-0.39, -2.3, 0], [0, 0, -3.17]]}, {"site": "O3", "mean": -2.24, "tensor": [[-2.38, 0.56, -0.27], [0.47, -1.6, 0.39], [-0.19, 0.48, -2.73]]}, {"site": "F", "mean": -1.81, "tensor": [[-1.61, -0.54, 0], [-0.42, -1.89, 0], [0, 0, -1.92]]}], "infrared_active_frequencies_cm-1": [13, 48, 58, 64, 76, 79, 90, 93, 102, 103, 104, 110, 122, 133, 138, 144, 155, 165, 191, 198, 222, 229, 234, 294, 313, 326, 332, 366, 406, 449, 470, 581, 589, 600, 700, 701, 915, 1219, 1236, 1277], "permittivity_that_each_adds": null, "other_optical_frequencies_cm-1": [24, 29, 38, 44, 51, 53, 54, 54, 56, 63, 69, 74, 75, 77, 81, 83, 87, 90, 90, 103, 105, 110, 121, 124, 126, 130, 131, 137, 142, 150, 154, 163, 178, 182, 194, 224, 252, 254, 276, 277, 283, 295, 297, 301, 378, 414, 462, 474, 482, 526, 592, 593, 594, 595, 601, 741, 742, 915, 925, 925, 1218, 1218, 1219, 1220, 1236], "highest_polar_longitudinal_frequency_cm-1": 1283}, "ground_state": {"method": "r²SCAN+rVV10", "program": "dft", "energy_above_hull_meV_per_atom": 4, "magnetic_order": "none"}, "notes_on_the_results": {"notes": ["The static permittivity is too unsure to count as a result. A polar vibration, at 13 cm⁻¹, is too near zero to tell whether the crystal would distort, since for such a vibration a real frequency under 20 cm⁻¹ can't be told from an imaginary one. As calculated, the static permittivity would be 18.8 along a, 25.8 along b and 63.4 along c, with a mean of 36.0. The polar vibrations' mean frequency, weighted by what each adds and taken over inverse squares, is only roughly 20 cm⁻¹.", "The lowest optical vibration's kinetic energy is 77% Pb, 12% F and 11% O, and the highest one's 73% B and 27% O.", "The structure's symmetry forbids piezoelectricity.", "The remaining notes are on the crystal's structure and ground state.", "The ground state's band edges weren't searched for again with spin–orbit coupling, so its gap with that may be too wide."]}, "run_times": {"this_property": ["r²SCAN+rVV10 finite-difference Γ-point phonons with their ground state (36 atoms, 36 k-points): 14 min on 16 vCPUs (Intel Xeon).", "r²SCAN DFPT permittivity and Born charges with their ground state (36 atoms, 36 k-points, further k-points of its own for the field's response): 66 s on 16 vCPUs (Intel Xeon).", "Together these used 4.0 vCPU-hours."]}}